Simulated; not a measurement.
{"fragment": "Sc(CH3C(O)CHC(CH2)O)(acac)", "formula": "ScC10H13O4", "abbreviations": {"acac": "acetylacetonate, C5H7O2"}, "face": "Al₃Sc(111)", "about": "Part of a network of reactions for the thermal atomic layer deposition of Al3Sc on itself. The slab was cut from the crystal at rev-vdW-DF2's lattice (a = 4.094 Å), and is 7.3 Å thick, with its lowest 50% of atoms held and Al and Sc outermost. In rev-vdW-DF2 it had the lowest surface energy of 9 endings of 5 low-index faces that aren't polar, each in its smallest cell, at chemical potentials midway between those of the film's equilibria with its two neighbouring solids. In rev-vdW-DF2's tests of this slab with Cl, CO and an adatom, a finer k-mesh than the energies' moved an energy of adsorption by up to 0.03 eV (2.3%), a wider cell (where the site was the same) by 0.04 eV (2.8%), and more held layers by 0.11 eV (7.6%), where the percentages are of those energies' mean size.", "method": "Plane-wave PAW DFT. rev-vdW-DF2 made the structures and vibrations, from starts that learned potentials proposed, and r²SCAN+rVV10, optB88-vdW and RPBE are single points on those structures. optB88-vdW is close kin to rev-vdW-DF2, so their agreement shows little, and RPBE has no dispersion, so it binds large fragments too weakly. A star marks what is adsorbed. Each fragment is alone in its cell on a clean face, where a film that grows is crowded and rough. Energies are electronic, with no zero-point energy unless they say so. The slab is Al84Sc28, with its lowest 56 atoms held, in a cell of 2.03 nm² by 25 Å, with a dipole correction. Its k-mesh is 2×2 shifted for structures and 2×2 shifted for energies, which are extrapolated from a Gaussian smearing of 0.2 eV. Each energy had a search for lower electronic states. rev-vdW-DF2's also tested for a magnet, and the other methods have spin only where it found one. Free molecules and solids were relaxed in rev-vdW-DF2 too, in cells and meshes of their own, and each method has one cutoff for them and the slab. Atoms count as bonded within 1.22 times the sum of their covalent radii plus 0.1 Å, and hollows of different stacking aren't told apart. Wavenumbers are with the slab held still, so by the reduced mass the stretch of a bond to one of its atoms is too low, by up to about half where that atom is much the lighter.", "search": "The learned potential PET-MAD relaxed 112 starts, which were made by docking it at random sites. It then tried 96 changes to the lowest. Another learned potential relaxed 144 more starts. DFT relaxed 4 of the proposed structures.", "known_errors": ["Against 9 binding energies of H, O and small molecules on Ru, Rh and Ir, derived from measurements, the mean absolute error was 0.33 eV (29% of the mean size) in rev-vdW-DF2, 0.49 (43%) in r²SCAN+rVV10, 0.33 (29%) in optB88-vdW and 0.29 (25%) in RPBE. In rev-vdW-DF2, all of them were too strong. RPBE's error is mostly that of NH₃ and two alkanes, which it binds too weakly or not at all. In rev-vdW-DF2, 7 differences between them of over 0.2 eV (0.61 on average) were 25% off, and 100% had the right sign. So rev-vdW-DF2 missed our pass mark (0.2 eV and 25%, with differences under 50% off and 85% right in sign). Trends between faces are barely tested. No measured case had a halogen, a precursor or a large ligand, or was on Mo or a compound.", "In all 26 whole reactions that were checked against tabulated enthalpies (of metal halides, carbonyls and RuO₄), all four methods put the way from the gaseous precursor to the film too far uphill, by a mean 1.6 to 1.9 eV a molecule (47% to 57% of the mean size). Their spread doesn't show this error, and how it's shared among the steps is unknown.", "A random 75 early fragments were searched again, about three times as hard and from another seed. In rev-vdW-DF2 that found a state over 0.1 eV lower (3% of a mean formation energy) in 6 of them, by at most 0.8 eV. The larger ones among them had had about 50 to 65 starts on PET-MAD, where later ones have 112."], "first_starts_that_became_something_else_on_PET-MAD": {"ScO(CH3C(O)CHCCH2)(acac)*": 3, "Sc(CH3C(O)CC(CH2)O)(acac)* + H*": 1, "ScO(CH3C(O)CHC(CH2)O)(CH3CCHC(CH3)O)*": 1, "ScO(CH3CCHC(CH2)O)(acac)*": 1}, "formation_energy_eV": {"reaction": "Sc(solid) + 10 CH4(g) + 4 H2O(g) → Sc(CH3C(O)CHC(CH2)O)(acac)* + 17.5 H2(g)", "rev-vdW-DF2": 4.54, "r²SCAN+rVV10": 5.69, "optB88-vdW": 3.98, "RPBE": 8.79, "range": "4.81 eV, 84% of their mean size (1.71 eV without RPBE)", "signs": "agree"}, "in_rev-vdW-DF2": {"bonded": "Sc to 3 Al and 1 Sc; C to 1 Sc (×3); O to 1 Sc; C to 1 Al and 1 Sc; O to 1 Al and 1 Sc", "bonds_to_the_slab_Å": {"Sc1–Al(s)": [2.88, 3.25, 3.26], "Sc1–Sc(s)": [3.66], "C2–Sc(s)": [2.57], "C5–Sc(s)": [2.54], "O6–Sc(s)": [2.21], "C19–Al(s)": [2.3], "C19–Sc(s)": [2.44], "O20–Al(s)": [1.86], "O20–Sc(s)": [2.37], "C21–Sc(s)": [2.46]}, "own_bonds_Å": {"C2–C5": 1.41, "Sc1–O6": 2.12, "C5–O6": 1.35, "C5–C7": 1.43, "C7–C9": 1.38, "C9–C10": 1.5, "Sc1–O14": 1.98, "C9–O14": 1.31, "C15–C19": 1.53, "Sc1–O20": 2.18, "C19–O20": 1.47, "C19–C21": 1.49, "C21–C23": 1.39, "C23–C24": 1.5, "Sc1–O28": 1.98, "C23–O28": 1.32}, "bader_charge_e": -1.66, "bader_charges_e": {"Sc1": 1.89, "C2": -0.29, "C5": 0.51, "O6": -1.22, "C7": -0.06, "C9": 0.67, "C10": 0.02, "O14": -1.2, "C15": 0.02, "C19": -0.13, "O20": -1.36, "C21": -0.21, "C23": 0.64, "C24": 0.02, "O28": -1.2}, "work_function_eV": {"clean": 4.43, "with_it": 3.99}, "d_band_centre_of_the_bonded_atoms_when_clean_eV": 1.96, "largest_move_of_a_slab_atom_Å": 0.45, "wavenumbers_cm-1": "40 44 65 66 81 107 110 121 127 138 153 166 169 184 201 203 220 249 257 273 286 310 324 370 386 408 447 462 491 524 537 545 598 622 654 678 710 733 761 768 794 891 900 943 950 988 996 999 1006 1010 1011 1047 1132 1159 1177 1284 1293 1337 1344 1347 1353 1382 1408 1412 1413 1417 1418 1422 1455 1493 1521 2901 2930 2935 2962 2989 2993 3002 3019 3035 3045 3059 3099 3115", "poses_and_their_eV_above_it_on_the_structures_mesh": [["Sc to 3 Al and 1 Sc; C to 1 Sc (×3); O to 1 Sc; C to 1 Al and 1 Sc; O to 1 Al and 1 Sc", 0.0], ["Sc to 3 Al and 1 Sc; C to 1 Sc (×3); O to 1 Sc; C to 1 Al and 1 Sc; O to 1 Al and 1 Sc", 0.02], ["Sc to 3 Al and 1 Sc; C to 1 Al; O to 1 Sc; C to 1 Al and 1 Sc; O to 1 Al and 1 Sc; C to 1 Sc", 0.27]], "structure_Å": "Sc1 0.00 0.00 2.32; C2 1.83 4.00 2.40; H3 2.87 3.66 2.41; H4 1.66 5.03 2.73; C5 0.85 3.03 2.68; O6 1.15 1.78 2.27; C7 -0.44 3.33 3.21; H8 -0.64 4.38 3.46; C9 -1.42 2.41 3.53; C10 -2.74 2.83 4.11; H11 -2.78 3.91 4.30; H12 -2.92 2.29 5.05; H13 -3.55 2.56 3.41; O14 -1.30 1.12 3.33; C15 -2.49 -3.11 2.90; H16 -2.21 -2.51 3.79; H17 -2.65 -4.15 3.22; H18 -3.43 -2.71 2.49; C19 -1.35 -3.05 1.89; O20 -1.11 -1.66 1.45; C21 -0.06 -3.56 2.45; H22 0.04 -4.64 2.55; C23 0.92 -2.80 3.09; C24 2.14 -3.46 3.66; H25 2.17 -4.54 3.45; H26 3.05 -2.99 3.25; H27 2.16 -3.30 4.75; O28 0.86 -1.50 3.29; Sc(s) 1.48 2.63 0.26; Al(s) 1.07 -0.19 -0.34; Al(s) -1.90 -1.01 -0.11; Al(s) -1.30 1.67 -0.15; Sc(s) 0.29 -3.00 0.08; Al(s) -2.35 -4.09 0.09"}, "run_times": ["a search for a fragment's poses with the learned potential PET-MAD (140 atoms): 1,299 s on 16 vCPUs (AMD EPYC).", "relaxations with a learned potential, and not DFT (140 atoms): 40 s on one shared H100.", "rev-vdW-DF2 relaxation of a slab, 5 runs (112 to 140 atoms): 53 to 1,481 s each on 16 vCPUs (AMD EPYC, Intel Xeon).", "rev-vdW-DF2 single point on a slab, with a search for lower electronic states, 3 runs (112 to 140 atoms): 30 to 397 s each on 16 vCPUs (AMD EPYC, Intel Xeon).", "r²SCAN+rVV10 single point on a slab, with a search for lower electronic states, 2 runs (112 to 140 atoms): 126 to 148 s each on 16 vCPUs (AMD EPYC).", "optB88-vdW single point on a slab, with a search for lower electronic states, 2 runs (112 to 140 atoms): 43 s each on 16 vCPUs (AMD EPYC).", "RPBE single point on a slab, with a search for lower electronic states, 2 runs (112 to 140 atoms): 31 to 42 s each on 16 vCPUs (AMD EPYC).", "rev-vdW-DF2 force constants of an adsorbate by finite differences in the DFT code, 5 runs (140 atoms): 824 to 1,846 s each on 16 vCPUs (AMD EPYC, Intel Xeon)."]}